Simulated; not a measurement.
{"formula": "MnSO4", "space_group": "P-1", "property": "electric field gradients and quadrupole couplings", "method": {"name": "r²SCAN+U (U = 1.7 eV on Mn)", "program": "dft", "known_error": "In our tests on 74 crystals, none a known magnet or with a U, 83 quadrupole couplings lay typically 10% from the measured ones, but small ones can be far off, and in four salts with nearly degenerate d orbitals Fe's Mössbauer splittings were mostly 1.6 to 3 times too large."}, "notes": ["The gradients are for atoms at rest. Vzz is the tensor's principal value of largest size. A coupling is the size of eQVzz/h, for the isotope's tabulated quadrupole moment Q (Stone, IAEA, INDC(NDS)-0833, 2021). A site's number counts its element's sites in the structure's order.", "The gradients are those of the magnetic state, whose order, uneven filling of the orbitals or slight distortion can give a site a gradient or an asymmetry that the structure's symmetry forbids. Where it makes a site's atoms differ, the largest is given. An NQR line leaves out the hyperfine field of that order, which would split it.", "The remaining notes are on the crystal's structure and ground state.", "In our tests on oxides of divalent Mn or Ni, the gap in r²SCAN with a U was mostly too narrow, by up to 1.8 eV.", "r²SCAN+U can choose the wrong magnetic order, or give one to a crystal that really has none."], "caution": "The crystal's structure or ground state is in some doubt; see the notes after the results.", "structure": {"cell": {"a": 4.895, "b": 4.969, "c": 7.617, "alpha": 86.51, "beta": 67.44, "gamma": 68.42}, "sites": [["Mn", "1a", 0, 0, 0], ["Mn", "1h", 0.5, 0.5, 0.5], ["S", "2i", 0.1976, 0.3997, 0.2151], ["O", "2i", -0.0245, 0.3084, 0.3798], ["O", "2i", -0.07, 0.2819, 0.7838], ["O", "2i", 0.2481, 0.256, 0.0372], ["O", "2i", 0.508, 0.3049, 0.2418]], "relaxed_in": "r²SCAN+U (U = 1.7 eV on Mn)", "starting_structure": "a calculated one from the Open Quantum Materials Database"}, "values": {"sites": {"Mn1": {"Vzz_1e21_V_per_m2": 6.06, "asymmetry": 0.42, "Vzz_axis": "towards a neighbouring O", "isotope": "55Mn", "quadrupole_coupling_size_MHz": 48.4, "highest_NQR_line_MHz": 14.1}, "Mn2": {"Vzz_1e21_V_per_m2": 15.5, "asymmetry": 0.62, "Vzz_axis": "at 87° to its shortest bond (to O)", "isotope": "55Mn", "quadrupole_coupling_size_MHz": 123, "highest_NQR_line_MHz": 34.8}, "S": {"Vzz_1e21_V_per_m2": -1.28, "asymmetry": 0.8, "isotope": "33S", "quadrupole_coupling_size_MHz": 2.15, "highest_NQR_line_MHz": 1.19}, "O1": {"Vzz_1e21_V_per_m2": 14.1, "asymmetry": 0.25, "isotope": "17O", "quadrupole_coupling_size_MHz": 8.7, "highest_NQR_line_MHz": 2.58}, "O2": {"Vzz_1e21_V_per_m2": 13.8, "asymmetry": 0.09, "isotope": "17O", "quadrupole_coupling_size_MHz": 8.55, "highest_NQR_line_MHz": 2.56}, "O3": {"Vzz_1e21_V_per_m2": 13.6, "asymmetry": 0.22, "isotope": "17O", "quadrupole_coupling_size_MHz": 8.42, "highest_NQR_line_MHz": 2.5}, "O4": {"Vzz_1e21_V_per_m2": 13.7, "asymmetry": 0.38, "isotope": "17O", "quadrupole_coupling_size_MHz": 8.5, "highest_NQR_line_MHz": 2.48}}}, "ground_state": {"method": "r²SCAN+U", "program": "dft", "energy_above_hull_meV_per_atom": 85, "magnetic_order": "ferrimagnetic"}, "notes_on_the_results": {"notes": ["By Löwdin's projections, Mn1's d orbitals hold 5.17 electrons, and dxy + dx²−y² − (dxz + dyz)/2 − dz² is +0.03, with z along the axis of Vzz; Mn2's d orbitals hold 5.16 electrons, and dxy + dx²−y² − (dxz + dyz)/2 − dz² is +0.11, with z along the axis of Vzz. These counts move charge from anions to cations, so they compare only between sites with like neighbours, and to about 0.03 electron. A positive imbalance makes Vzz more positive, but uneven p orbitals, which aren't counted, often outweigh it.", "The remaining notes are on the crystal's structure and ground state.", "The crystal's relaxation moved far from the starting structure.", "The crystal lies 85 meV per atom above another structure of this formula, a measured one (COD 1538523) in space group Cmcm.", "In rougher runs, whose k-points may differ, another magnetic order lies only 0.2 meV per Mn below the one that is given, and has a gap in r²SCAN+U that is about 0.3 eV wider."]}, "run_times": {"this_property": ["r²SCAN+U single point with electric field gradients (12 atoms, 256 k-points, spin-polarised): 14 s on 16 vCPUs (AMD EPYC).", "r²SCAN+U single point (12 atoms, 256 k-points, spin-polarised): 21 s on 16 vCPUs (AMD EPYC).", "Together these used 9.3 vCPU-minutes."]}}